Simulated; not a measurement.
{"formula": "LaNiZn4", "space_group": "P-6m2", "property": "Bader charges", "method": {"name": "r²SCAN, with Bader's analysis of the density", "program": "our DFT code", "known_error": "In our tests on over 100 crystals, our DFT code's and VASP's mean charges of an element differed by 0.01 e in the median, and by about 0.3 e at most, in perchlorates, where our DFT code's match a calculation with all the electrons."}, "notes": ["A Bader charge is not an oxidation state: in a salt it's usually smaller, and in an alloy it also counts how the atoms share the space.", "Our own script averages the atoms' charges, and gives any maximum of the density on a bond between two like atoms of a non-metal or metalloid to those atoms.", "Electrons between the atoms, as in an electride, count as an atom's unless the density has a maximum there."], "structure": {"cell": {"a": 5.288, "c": 4.197}, "sites": [["La", "1a", 0, 0, 0], ["Ni", "1c", "1/3", "2/3", 0], ["Zn", "1e", "2/3", "1/3", 0], ["Zn", "3k", 0.4955, 0.5045, 0.5]], "relaxed_in": "r²SCAN", "starting_structure": "a calculated one from the Materials Project"}, "values": {"mean_charges_e": {"La": 1.37, "Ni": -0.52, "Zn": -0.21}, "mean_basin_volumes_Å3": {"La": 22.1, "Ni": 15.4, "Zn": 16.0}}, "ground_state": {"method": "r²SCAN", "program": "our DFT code", "energy_above_hull_meV_per_atom": 13, "magnetic_order": "none"}, "run_times": {"this_property": ["Our DFT code, r²SCAN single point with Bader charges (6 atoms, 1,200 k-points): 28 s on 4 vCPUs (AMD EPYC)."]}}